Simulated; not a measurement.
{"formula": "Y9In3N2", "space_group": "P-3m1", "property": "electric field gradients and quadrupole couplings", "method": {"name": "r²SCAN", "program": "dft", "known_error": "In our tests on 74 crystals, none a known magnet or with a U, 83 quadrupole couplings lay typically 10% from the measured ones, but small ones can be far off, and in four salts with nearly degenerate d orbitals Fe's Mössbauer splittings were mostly 1.6 to 3 times too large."}, "notes": ["The gradients are for atoms at rest. Vzz is the tensor's principal value of largest size. A coupling is the size of eQVzz/h, for the isotope's tabulated quadrupole moment Q (Stone, IAEA, INDC(NDS)-0833, 2021). A site's number counts its element's sites in the structure's order.", "Spin–orbit coupling is left out, which can move the gradients at and beside In. In our tests it moved some heavy elements' by next to nothing, and Bi's in Bi₂Se₃ by over half.", "The gradients are those of the magnetic state, whose order, uneven filling of the orbitals or slight distortion can give a site a gradient or an asymmetry that the structure's symmetry forbids. Where it makes a site's atoms differ, the largest is given. An NQR line leaves out the hyperfine field of that order, which would split it."], "caution": "Some of these results are doubtful; see the notes after them.", "structure": {"cell": {"a": 6.844, "c": 8.401}, "sites": [["Y", "3e", 0.5, 0, 0], ["Y", "6i", 0.1703, 0.8297, 0.3287], ["In", "1a", 0, 0, 0], ["In", "2d", "1/3", "2/3", 0.6653], ["N", "2d", "1/3", "2/3", 0.1629]], "relaxed_in": "r²SCAN", "starting_structure": "a calculated one from the Alexandria database"}, "values": {"sites": {"Y1": {"Vzz_1e21_V_per_m2": -15.5, "asymmetry": 0.04}, "Y2": {"Vzz_1e21_V_per_m2": -9.62, "asymmetry": 0.03}, "In1": {"Vzz_1e21_V_per_m2": 1.06, "asymmetry": 0.0, "Vzz_axis": "along c", "isotope": "115In", "quadrupole_coupling_size_MHz": 19.7, "highest_NQR_line_MHz": 3.28}, "In2": {"Vzz_1e21_V_per_m2": -0.14, "asymmetry": 0.0, "Vzz_axis": "along c", "isotope": "115In", "quadrupole_coupling_size_MHz": 2.67, "highest_NQR_line_MHz": 0.444}, "N": {"Vzz_1e21_V_per_m2": 0.01}}}, "ground_state": {"method": "r²SCAN", "program": "dft", "energy_above_hull_meV_per_atom": 41, "magnetic_order": "ferromagnetic"}, "notes_on_the_results": {"notes": ["At In2, a coarser mesh of k-points changes the gradient by 26%.", "By Löwdin's projections, In1's p orbital along the axis of Vzz holds 0.92 electrons, and the two across it 0.93 each on average; In2's p orbital along the axis of Vzz holds 0.92 electrons, and the two across it 0.92 each on average. These counts move charge from anions to cations, so they compare only between sites with like neighbours, and to about 0.03 electron. In our tests an imbalance of under 0.2 electron followed the gradient poorly.", "At Y1, Y2 and N, a coarser mesh of k-points may change the gradient by up to a quarter, or by 0.04 × 10²¹ V/m² where it is small.", "At N the asymmetry comes out as 0.00, and 14N's coupling and highest NQR line as 0.0033 and 0.0025 MHz. Only Vzz is given as a value, and it shows only that the gradient is near zero, since in a metal so small a one may be mostly the k-mesh's noise.", "The remaining notes are on the crystal's structure and ground state.", "DFT often gives a metal weak moments that the real one lacks, so this one's may not be real."]}, "run_times": {"this_property": ["r²SCAN single point with electric field gradients, 2 runs (14 atoms, spin-polarised): 30 s (288 k-points) and 47 s (800 k-points) on 16 vCPUs (AMD EPYC).", "r²SCAN single point (14 atoms, 288 k-points, spin-polarised): 34 s on 16 vCPUs (AMD EPYC).", "Together these used 30 vCPU-minutes."]}}